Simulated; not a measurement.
{"formula": "PdF2", "space_group": "P4_2/mnm", "property": "magnetic ground state among collinear orders", "method": {"name": "r²SCAN", "program": "dft", "known_error": "On insulators without a U in our tests, it told rightly whether a magnet has a net moment or is an antiferromagnet in 124 of 135, missed measured ordered moments by 0.4 μB on average, and gave an order to 9 of 22 that really have none."}, "notes": ["The moments are spins alone, and a site's is that within a sphere whose radius is about 0.4 of its atom's shortest bond."], "caution": "Some of these results are doubtful; see the notes after them.", "structure": {"cell": {"a": 5.018, "c": 3.347}, "sites": [["Pd", "2a", 0, 0, 0], ["F", "4f", 0.3029, 0.3029, 0]], "relaxed_in": "r²SCAN", "starting_structure": "a measured one from the Crystallography Open Database"}, "values": {"magnetic_order": "antiferromagnetic", "kind_of_order_is_decided_in_this_method": true, "net_moment_μB_per_formula_unit": 0.0, "site_moments_μB": {"Pd": [1.33, -1.33], "F": [0.07, -0.07]}, "list_of_orders": [{"order": "the ground state's order (spins opposed in none of the Pd–Pd pairs at 3.42 Å, all at 3.92 Å and none at 4.98 Å)", "energy_meV_per_magnetic_atom": -114}, {"order": "spins opposed in half of the Pd–Pd pairs at 3.42 Å, 3/4 at 3.92 Å and 1/4 at 4.98 Å", "energy_meV_per_magnetic_atom": -101}, {"order": "spins opposed in half of the Pd–Pd pairs at 3.42 Å, 3/4 at 3.92 Å and none at 4.98 Å", "energy_meV_per_magnetic_atom": -99}, {"order": "spins opposed in all of the Pd–Pd pairs at 3.42 Å, half at 3.92 Å and half at 4.98 Å", "energy_meV_per_magnetic_atom": -86}, {"order": "parallel spins", "energy_meV_per_magnetic_atom": 0}]}, "ground_state": {"method": "r²SCAN", "program": "dft", "energy_above_hull_meV_per_atom": 0}, "notes_on_the_results": {"notes": ["By their coarse meshes of k-points, the list's energies can be several meV off.", "Spins are parallel out to 3.35 Å, and opposed in all of the Pd–Pd pairs at 3.92 Å and in none at 5.02 Å. The spins form alternating (100) layers, 2.5 Å apart.", "This is the lowest state found from 11 collinear starts. The list's distances and energies, per Pd, are from rougher runs with fewer k-points, on the structure relaxed from parallel spins. With the two compared states relaxed and with the full k-points, this state lies 121 meV per Pd below parallel spins. The list leaves out further states, from −85 up.", "Without a U, the gap in r²SCAN of a compound with moments on an open d shell can be several times too narrow."]}}